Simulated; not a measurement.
{"formula": "Ti7Cr6", "space_group": "C2/m", "property": "relaxed structure and formation energy", "method": {"name": "r²SCAN", "program": "dft", "known_error": "On magnetic metals in our tests, it missed measured formation enthalpies by 0.08 eV per atom and volumes by 2% on average. Its competing phases and elements may have used any of our builds. Put on one zero, their energies agreed within 0.13 meV per atom in nine of ten, but about one magnetic run in fifty ended in another state."}, "notes": ["A learned potential took the relaxation's first steps, and DFT finished it. No distortion of lower symmetry was looked for, except any that an order of spins or orbitals brings, so the crystal may be unstable against one.", "The hull is built from a list of measured and predicted phases of these elements, in the same method. Most of those were relaxed by a learned potential and then loosely by DFT, which in a few left the potential's cell as it was.", "In our tests the cohesive energies of 22 transition metals missed by 0.4 eV per atom on average, and a compound carries its elements' errors in proportion.", "The states at the Fermi level are averaged over about 0.1 eV.", "A label such as Ti1 counts that element's sites, in the structure's order.", "The formation energy is relative to ω-Ti (lower in r²SCAN than its usual form) and antiferromagnetic bcc Cr.", "Our list of phases has no other structure of this formula, so none was compared.", "r²SCAN puts the magnetic metals Cr, Fe and Co too low in energy beside many of their compounds, so one that has been made can seem unstable, most of all where that element is among its competing phases. In our tests, the formation energies of CoSb, Co₂P, Zr₂Co, HfCo₂, FeGe, FeSi and Cr₃Si lay about 0.1 to 0.2 eV per atom above measured ones, but those of Pt's alloys with Cr or Fe (CrPt₃, FePt, FePt₃ and Fe₃Pt) lay about as far below.", "A non-collinear magnetic order, of which none was calculated, may be lower.", "r²SCAN can give a metal moments that are too large, or that the real one lacks, and can choose the wrong order."], "structure": {"cell": {"a": 8.281, "b": 5.192, "c": 9.76, "beta": 109.06}, "sites": [["Ti", "2a", 0, 0, 0], ["Ti", "4i", 0.1764, 0, 0.501], ["Ti", "4i", 0.3542, 0, 0.0546], ["Ti", "4i", 0.4513, 0, 0.3631], ["Cr", "4i", 0.0854, 0, 0.7703], ["Cr", "8j", 0.1644, 0.261, 0.2296]], "relaxed_in": "r²SCAN", "before_relaxation": {"source": "a calculated one from the Open Quantum Materials Database", "space_group": "R-3m", "cell": {"a": 4.796, "c": 27.701}, "sites": [["Ti", "3a", 0, 0, 0], ["Ti", "6c", 0, 0, 0.1672], ["Ti", "6c", 0, 0, 0.3522], ["Ti", "6c", 0, 0, 0.4564], ["Cr", "18h", 0.164, 0.836, 0.7433]]}}, "values": {"formation_energy_eV_per_atom": 0.153, "energy_above_hull_meV_per_atom": 153, "cohesive_energy_eV_per_atom": 3.98, "band_gap_eV": 0.0, "states_at_fermi_level_per_eV_per_atom": 0.82, "unenhanced_sommerfeld_coefficient_mJ_per_K2_per_mol_of_atoms": 1.92, "density_g_per_cm3": 5.42, "volume_Å3_per_atom": 15.25, "magnetic_order": "antiferromagnetic", "kind_of_order_is_decided_in_this_method": true, "net_moment_μB_per_formula_unit": 0.0, "dimensions_of_bonding": 3, "is_polar": false, "nearest_neighbours_Å": {"Cr–Cr": 2.41, "Ti–Ti": 2.53, "Ti–Cr": 2.56}, "neighbours": {"Ti1": "6 Cr (2 at 2.56 and 4 at 2.59 Å) and 6 Ti (2 at 2.81 and 4 at 2.98 Å) [icosahedron]", "Ti2": "6 Cr (3 at 2.82, 2 at 2.95 and 1 at 2.96 Å) and 9 Ti at 2.87 to 3.25 Å", "Ti3": "7 Ti at 2.81 to 3.11 Å and 9 Cr at 2.86 to 3.06 Å", "Ti4": "8 Ti (1 at 2.53 and 7 at 2.85 to 3.25 Å) and 6 Cr (2 at 2.67, 2 at 2.80 and 2 at 2.88 Å)", "Cr1": "4 Cr (2 at 2.41 and 2 at 2.47 Å) and 8 Ti at 2.56 to 3.06 Å [icosahedron]", "Cr2": "4 Cr at 2.41 to 2.71 Å and 8 Ti at 2.59 to 3.00 Å [icosahedron]"}, "lowest_mixture_of_other_formulas": [{"formula": "Ti", "share_of_atoms": 0.538}, {"formula": "Cr", "share_of_atoms": 0.462}], "energy_above_that_mixture_meV_per_atom": 153}, "notes_on_the_results": {"notes": ["The crystal's relaxation began in space group R-3m with 13 atoms in the primitive cell, and didn't keep that symmetry."]}, "run_times": {"relaxation_and_ground_state": ["The learned potential PET-OMat, first guess at the structure, which DFT may not use (13 atoms): 7 s on 4 vCPUs (AMD EPYC).", "r²SCAN single point, 9 runs: from 12 s (13 atoms, 256 k-points, light settings) to 4.4 min (26 atoms, 128 k-points, spin-polarised, light settings) on 4 vCPUs (Intel Xeon), summing to 12 min.", "r²SCAN single point, 26 runs: from 5 s (13 atoms, 256 k-points, light settings) to 3.1 min (13 atoms, 256 k-points, spin-polarised, light settings) on 16 vCPUs, summing to 24 min.", "r²SCAN single point (26 atoms, 128 k-points, spin-polarised, light settings): 6 s on one H100 GPU.", "r²SCAN relaxation (13 atoms, 256 k-points, 6 steps): 33 s on 4 vCPUs (Intel Xeon 6975P-C).", "r²SCAN relaxation, 8 runs (spin-polarised): from 18 s (13 atoms, 192 k-points, 2 steps) to 4.6 min (13 atoms, 242 k-points, 14 steps) on 16 vCPUs, summing to 17 min.", "r²SCAN single point, 2 runs (13 atoms, 256 k-points, spin-polarised, light settings): 2.3 to 6.4 min each on 16 vCPUs (Intel Xeon).", "r²SCAN single point (13 atoms, 49 k-points, spin-polarised): 6.1 min on 4 vCPUs (Intel Xeon).", "r²SCAN single point with band energies (26 atoms, 256 k-points, bands at 182 k-points, spin-polarised): 2.2 min on 16 vCPUs (AMD EPYC).", "Together these used 15 vCPU-hours and 6 s of an H100."]}}